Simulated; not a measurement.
{"formula": "PbHfO3", "space_group": "Pbam", "property": "relaxed structure and ground state", "method": {"name": "rVV10", "program": "VASP 6.6.1", "in_general": "The crystal is relaxed with density functional theory in VASP, a plane-wave PAW code, using rVV10, a nonlocal van der Waals functional, with spin. DFT starts from a learned potential's guess (PET-MAD or PET-OMat) where that lies near the starting structure, and from the starting structure too where the guess goes far. A few collinear magnetic orders are tried wherever a moment survives, and the relaxation keeps the starting symmetry unless such an order lowers it. All this is at 0 K, for perfectly ordered crystals, without zero-point energy, spin–orbit coupling or a Hubbard U. VASP gives the energies, forces and stresses, and our own optimiser moves the atoms and the cell, with the stress corrected for the finite cutoff.", "caveats": ["Spin–orbit coupling, which is left out, may narrow this gap. In our tests on 186 insulators with lead, pooled over methods from PBE and r²SCAN to hybrids and G₀W₀, it took 0.3 eV off the gap in the median, and up to 1.4."]}, "structure": {"cell": {"a": 5.906, "b": 11.853, "c": 8.278}, "sites": [["Pb", "4g", 0.2199, 0.1291, 0], ["Pb", "4h", 0.2194, 0.1221, 0.5], ["Hf", "8i", 0.2453, 0.3754, 0.2504], ["O", "4e", 0, 0, 0.2949], ["O", "4f", 0, 0.5, 0.2759], ["O", "4g", 0.2139, 0.9065, 0], ["O", "4h", 0.2357, 0.8426, 0.5], ["O", "8i", 0.0218, 0.2419, 0.2167]], "relaxed_in": "rVV10", "starting_structure": "a measured one from the Crystallography Open Database", "before_relaxation": {"space_group": "Pbam", "cell": {"a": 5.84, "b": 11.706, "c": 8.175}, "sites": [["Pb", "4g", 0.2072, 0.1298, 0], ["Pb", "4h", 0.2114, 0.1232, 0.5], ["Hf", "8i", 0.2421, 0.3745, 0.2545], ["O", "4e", 0, 0, 0.2932], ["O", "4f", 0, 0.5, 0.265], ["O", "4g", 0.1996, 0.9017, 0], ["O", "4h", 0.2329, 0.8439, 0.5], ["O", "8i", 0.028, 0.241, 0.219]]}}, "values": {"volume_Å3_per_atom": 14.49, "density_g_per_cm3": 9.94, "formation_energy_eV_per_atom": -2.729, "band_gap_eV": 2.45, "least_direct_gap_eV": 2.48, "magnetic_order": "none"}, "measured": ["Measured at an unlisted temperature: a = 5.840 Å, b = 11.706 Å and c = 8.175 Å (Philosophical Magazine, Part A 79, 847, 1999; COD 1521291). The relaxed volume is 3.7% larger. In the measured cell, the relaxed fractional coordinates put every atom within 0.11 Å of its measured place."], "notes_on_the_results": {"notes": ["Relaxed PbHfO₃: space group Pbam, 40 atoms in the primitive cell, 14.49 Å³ per atom, 9.94 g/cm³", "Neighbours: Pb1 has 6 O (4 at 2.52 to 2.64 and 2 at 2.96 Å) [4 more O at 3.16 to 3.21 Å]. Pb2 has 8 O at 2.58 to 2.98 Å [2 more O at 3.25 to 3.31 Å]. Hf has 6 O at 2.08 to 2.16 Å [HfO₆ octahedron, angles 84 to 96°]. O1, O2, O3 and O4 have 2 Hf at 2.08 to 2.14 Å (156 to 168° apart) and 2 Pb at 2.58 to 2.88 Å. O5 has 2 Hf at 2.08 and 2.16 Å (162° apart) and 3 Pb (1 at 2.52, 1 at 2.96 and 1 at 2.98 Å). The shortest Pb–Hf distance is 3.48 Å and Pb–Pb 3.88 Å.", "Formation energy: −2.729 eV per atom, from fcc Pb (space group Fm-3m), hcp Hf (space group P6_3/mmc) and O₂ molecules.", "Magnetism: no moments survive from a start with parallel spins.", "Band gap (rVV10): 2.45 eV, indirect, from the zone-boundary point k = (0.5, 0, 0) to Γ. The least direct gap is 2.48 eV, at Γ. Spin–orbit coupling, which is left out, may narrow this gap. In our tests on 186 insulators with lead, pooled over methods from PBE and r²SCAN to hybrids and G₀W₀, it took 0.3 eV off the gap in the median, and up to 1.4. Here k is in the reciprocal axes of the conventional cell."]}, "run_times": {"this_calculation": ["The learned potential PET-MAD, first guess at the structure, which DFT may not use (40 atoms): 22 s on 4 vCPUs (AMD EPYC).", "VASP, rVV10 single point, 2 runs (40 atoms): 6.9 min (36 k-points) and 13 min (12 k-points, spin-polarised, light settings) on 32 vCPUs (AMD EPYC).", "The learned potential PET-OMat, finite-difference Hessian to precondition DFT's relaxation (40 atoms): 15 s on 4 vCPUs (AMD EPYC).", "VASP, rVV10 relaxation (40 atoms, 12 k-points, 5 steps): 12 min on 32 vCPUs (Intel Xeon).", "VASP, rVV10 single point with band energies (40 atoms, 16 k-points, bands at 62 k-points): 24 min on 32 vCPUs (AMD EPYC).", "Together these used 30 vCPU-hours."]}}